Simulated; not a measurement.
{"formula": "Al3Te4", "space_group": "R-3m", "property": "Bader charges", "method": {"name": "r²SCAN+rVV10, with Bader's analysis of the density", "program": "our DFT code", "known_error": "In our tests on over 100 crystals, our DFT code's and VASP's mean charges of an element differed by 0.01 e in the median, and by about 0.3 e at most, in perchlorates, where our DFT code's match a calculation with all the electrons."}, "notes": ["Sites are numbered by element in the order of the structure's list, and are given only where an element's atoms differ by 0.05 e or more.", "A Bader charge is not an oxidation state: in a salt it's usually smaller, and in an alloy it also counts how the atoms share the space.", "Our own script averages the atoms' charges, and gives any maximum of the density on a bond between two like atoms of a non-metal or metalloid to those atoms.", "Electrons between the atoms, as in an electride, count as an atom's unless the density has a maximum there.", "The values leave out spin–orbit coupling."], "values": {"mean_charges_e": {"Al": 1.68, "Te": -1.26}, "charges_of_unlike_sites_e": {"Al1": 1.63, "Al2": 1.71}, "mean_basin_volumes_Å3": {"Al": 9.7, "Te": 39.9}}, "structure": {"cell": {"a": 4.032, "c": 40.162}, "sites": [["Al", "3a", 0, 0, 0], ["Al", "6c", 0, 0, 0.4233], ["Te", "6c", 0, 0, 0.1232], ["Te", "6c", 0, 0, 0.2929]], "relaxed_in": "r²SCAN+rVV10", "starting_structure": "a calculated one from the Alexandria database"}, "ground_state": {"method": "r²SCAN+rVV10", "program": "our DFT code", "energy_above_hull_meV_per_atom": 94, "magnetic_order": "none"}, "run_times": {"this_property": ["Our DFT code, r²SCAN+rVV10 single point with Bader charges (7 atoms, 432 k-points): 25 s on 4 vCPUs (Intel Xeon)."]}}